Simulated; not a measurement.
{"step": "RhCl(CO)2* → Rh(CO)2* + Cl*", "covered_by": "B*, 24 in the cell, or 23.8 a nm²", "face": "Rh(111)", "about": "Part of a network of reactions for the thermal atomic layer deposition of Rh on itself. The slab was cut from the crystal at rev-vdW-DF2's lattice (a = 3.811 Å), and is 6.6 Å thick, with its lowest 50% of atoms held. In rev-vdW-DF2's tests of this slab with Cl, CO and an adatom, a finer k-mesh than the energies' moved an energy of adsorption by up to 0.01 eV (0.6%), a wider cell (where the site was the same) by 0.04 eV (2.1%), and more held layers by 0.06 eV (3.0%), where the percentages are of those energies' mean size. The clean slab has no moment in rev-vdW-DF2, but r²SCAN+rVV10 has a magnetic state that is 3 meV an atom lower, which isn't used.", "method": "Plane-wave PAW DFT in our DFT code. rev-vdW-DF2 made the structures and vibrations, from starts that learned potentials proposed, and r²SCAN+rVV10, optB88-vdW and RPBE are single points on those structures. optB88-vdW is close kin to rev-vdW-DF2, so their agreement shows little. RPBE has no dispersion, so it binds large fragments too weakly, to the slab and to each other. A star marks what is adsorbed. Energies are electronic, with no zero-point energy unless they say so. PET-MAD ran with D3 dispersion. The slab is Rh64, with its lowest 32 atoms held, in a cell of 1.01 nm² by 25 Å, with a dipole correction. Its k-mesh is 2×2 shifted for structures and 3×3 shifted for energies, which are extrapolated from a Gaussian smearing of 0.2 eV. Each energy had a search for lower electronic states. rev-vdW-DF2's also tested for a magnet, and the other methods have spin only where it found one. In a bond or a structure the slab's atoms are marked (s) and the layer's (l), and z is from the slab's highest atom under the layer alone. Atoms count as bonded within 1.22 times the sum of their covalent radii plus 0.1 Å, and hollows of different stacking aren't told apart. Wavenumbers are with the slab held still, so by the reduced mass the stretch of a bond to one of its atoms is too low, by up to about half where that atom is much the lighter. The layer is held still too, so the stretch of a heavy atom's bond to one of its light atoms can be several times too low. The layer serves as the surface. Its atoms stay near their places in the lowest arrangement found in which all touch the slab, and none of the slab's moves by over about 1.8 Å. Each energy is taken against that layer alone. Whatever the equation names is added to the whole layer. Whether such a layer would form, or last at a process's temperature, isn't tested here. Each reactant and product is at its lowest found, in a cell of its own with the whole layer.", "the_layer_alone_in_rev-vdW-DF2": {"copies_by_their_bonds": {"B to 3 Rh": 8, "B to 6 Rh": 6, "B to 4 Rh": 4, "B to 2 Rh": 3, "B to 5 Rh": 2, "B to 1 Rh": 1}, "contacts_of_bonding_length_between_copies": {"B–B": 23}, "copies_under_a_slab_atom": 8, "it_rebuilds_the_face": "It moves atoms of the slab by up to about 1.7 Å."}, "search": "The learned potential PET-MAD began 18 scans and 40 guesses with the bonds half made, and refined the lowest. DFT tried 2 of its lowest paths, and a lower one may exist. Moves between sites are taken to be faster than the step.", "known_errors": ["Against 15 barriers of small molecules on Ru, Rh, Ir and NiAl, derived from measurements (three are those of functionals that match molecular beams, one of them RPBE), the mean absolute error was 0.41 eV (46% of the mean size) in rev-vdW-DF2, 0.50 (55%) in r²SCAN+rVV10, 0.35 (39%) in optB88-vdW and 0.16 (18%) in RPBE. On average rev-vdW-DF2 put the 7 from the gas 0.56 eV (77%) too low, the 5 splittings on the surface 0.29 eV (31%) too low and the 3 recombinations 0.28 eV (22%) too high. In rev-vdW-DF2, 29 differences between them of over 0.2 eV (0.87 on average) were 58% off, and 86% had the right sign. So rev-vdW-DF2 missed our pass mark (0.2 eV and 25%, with differences under 50% off and 85% right in sign). RPBE met it. Trends between faces are barely tested. No measured case had a halogen, a precursor or a large ligand, or was on Mo or a silicide.", "In all 26 whole reactions that were checked against tabulated enthalpies (of metal halides, carbonyls and RuO₄), all four methods put the way from the gaseous precursor to the film too far uphill, by a mean 1.6 to 1.9 eV a molecule (47% to 57% of the mean size). Their spread doesn't show this error, and how it's shared among the steps is unknown.", "That check is of clean faces. Among spectators only two values were checked, water's binding among O on Ru and CO's barrier to burning among O on Rh (with 0.44 of a layer, against the measured 0.5), and the mean absolute error was 0.18 eV (20% of the mean size) in rev-vdW-DF2, 0.33 (37%) in r²SCAN+rVV10, 0.18 (21%) in optB88-vdW and 0.27 (30%) in RPBE. These are too few for a pass.", "A lower arrangement may exist. A fragment that is no step's reactant has seldom had such a start.", "Of 161 random states and tops on covered faces, a search twice as long from another seed found one lower by over 0.1 eV for 29 (18%), by 1.12 eV at most, and only a higher one for 25. It found one for 1 of the 2 that had none.", "In 14 random cases with no spin in the narrower cells, VASP's r²SCAN+rVV10 gave the saddles' heights over their two ends within 0.008 eV of this program's on average (1.0% of their mean size), and 0.04 eV at worst."], "outcome": "The top is a saddle that was converged on DFT's forces, with a negative curvature along its mode. DFT relaxations from its two sides gave the structures before and after it. Those could stop at 0.05 eV/Å, so either may be a shelf and no true minimum.", "top_above_the_reactants_eV": {"covered": {"r²SCAN+rVV10": 0.44, "optB88-vdW": 0.25, "RPBE": 0.0}, "clean": {"rev-vdW-DF2": 0.23, "r²SCAN+rVV10": 0.25, "optB88-vdW": 0.24, "RPBE": 0.19}}, "top_above_the_free_molecule_eV": {"covered": {"r²SCAN+rVV10": -3.9, "optB88-vdW": -3.72, "RPBE": -2.65, "signs": "agree"}, "clean": {"rev-vdW-DF2": -3.34, "r²SCAN+rVV10": -3.88, "optB88-vdW": -3.3, "RPBE": -1.73}}, "rise_of_the_top_from_the_clean_face_eV": {"r²SCAN+rVV10": -0.02, "optB88-vdW": -0.42, "RPBE": -0.93, "signs": "too near zero to tell"}, "rates": {"about": "By transition-state theory, at kT/h over the highest in free energy of the top and the two sides, with no tunnelling, diffusion or count of equivalent paths. Where two fragments meet, a constant is per site, and is to be multiplied by both coverages. The adsorbate's atoms vibrate harmonically on a rigid slab, with imaginary modes and those under 50 cm⁻¹ raised to that, which understates the entropy of what is loosely bound. They leave out the layer's own vibrations and the entropy of its arrangements. The products apart have no energy here, so no rise to them is counted.", "°C": [200, 300, 400], "forward": {"rev-vdW-DF2_zero_point_change_to_the_top_eV": 0.01, "rev-vdW-DF2_prefactor_over_the_top_at_300_°C_per_s": "3.5e+12", "log10_rate_constant_per_s": {"rev-vdW-DF2": [8.1, 8.8, 9.4], "r²SCAN+rVV10": [7.7, 8.6, 9.1], "optB88-vdW": [9.7, 10.2, 10.5], "RPBE": [12.4, 12.4, 12.4], "range": [4.7, 3.8, 3.3], "range_without_RPBE": [2.0, 1.6, 1.4]}}, "from_the_gas": {"about": "Of an ideal gas that is trapped at every collision, and then either leaves or takes this step, on 15 sites a nm².", "collisions_per_site_and_s_at_10_Pa": [5800.0, 5300.0, 4900.0], "log10_chance_per_collision": {"rev-vdW-DF2": [0.0, 0.0, 0.0], "r²SCAN+rVV10": [0.0, 0.0, 0.0], "optB88-vdW": [0.0, 0.0, 0.0], "RPBE": [0.0, 0.0, 0.0], "range": [0.0, 0.0, 0.0], "range_without_RPBE": [0.0, 0.0, 0.0]}}}, "in_rev-vdW-DF2": {"apart": {"RhCl(CO)2*": "Rh to 3 B and 3 Rh; C to 1 Rh (×2); Cl to 1 B"}, "along_the_path": {"before": {"eV_against_the_top_on_the_structures_mesh": 0.0, "parting_Rh1–Cl6_Å": 2.75, "bonded": "Rh to 1 B and 2 Rh; C to 1 Rh; Cl to 1 B"}, "top": {"eV_against_the_top_on_the_structures_mesh": 0.0, "parting_Rh1–Cl6_Å": 3.0, "bonded": "Rh to 1 B and 2 Rh; C to 1 Rh; Cl to 1 B"}, "after": {"eV_against_the_top_on_the_structures_mesh": -0.03, "parting_Rh1–Cl6_Å": 3.48, "bonded": "Rh to 1 B and 2 Rh; C to 1 Rh; Cl to 1 B"}}, "at_the_top": {"bonds_to_the_slab_Å": {"Rh1–B(l)": [2.05], "Rh1–Rh(s)": [2.81, 2.86], "C4–Rh(s)": [2.0], "Cl6–B(l)": [1.82]}, "own_bonds_Å": {"Rh1–C2": 1.88, "C2–O3": 1.15, "Rh1–C4": 1.96, "C4–O5": 1.18}, "bader_charge_e": -0.69, "bader_charges_e": {"Rh1": 0.25, "C2": 1.0, "O3": -1.09, "C4": 0.86, "O5": -1.09, "Cl6": -0.62}, "work_function_eV": {"the_layer_alone": 5.27, "with_it": 5.49}, "wavenumbers_cm-1": "31 53 71 77 86 101 124 167 245 349 385 398 427 445 463 565 1789 2014", "structure_Å": "Rh1 0.00 0.00 2.05; C2 1.25 0.23 3.43; O3 2.12 0.37 4.17; C4 0.90 -1.63 1.45; O5 1.71 -2.36 1.90; Cl6 -0.86 2.58 3.32; Rh(s) -0.23 -1.67 -0.20; Rh(s) -1.39 1.07 -0.21; B(l) 0.55 1.43 0.69; B(l) -0.59 2.65 1.52"}}, "doubts": ["Some of these results are doubtful; see the notes after them."], "notes_on_the_results": {"doubts": ["RhCl(CO)2* moves an atom of the slab or the layer by 1.32 Å, so it doesn't simply lie on the face as that was cut.", "In rev-vdW-DF2 1 of 5 starts of RhCl(CO)2* didn't stay as they were. The lowest of those moved an atom of the surface by 1.8 Å, 0.18 eV above the given state.", "On PET-MAD 12 of 112 starts of RhCl(CO)2* broke up, so it may split as it lands. Its state is only the lowest that stayed whole.", "On a rigid slab the saddle has no imaginary mode, so its lowest one is left out of the rates.", "The top moves distant atoms of the slab or the layer by up to 0.99 Å, so its energy may include a change of the face itself."]}, "run_times": ["a search for a fragment's layers with the learned potential PET-MAD (88 atoms): 3,239 s on 16 vCPUs (AMD EPYC).", "anneals by molecular dynamics, and relaxations with a learned potential, and not DFT (88 atoms): 125 s on one shared H100.", "relaxations with a learned potential, and not DFT (88 atoms): 2 s on one shared H100.", "rev-vdW-DF2 relaxation of a slab in our DFT code, 5 runs (88 atoms): 79 to 172 s each on 16 vCPUs (AMD EPYC).", "rev-vdW-DF2 single point on a slab in our DFT code, with a search for lower electronic states, 6 runs (88 to 94 atoms): 28 to 1,112 s each on 16 vCPUs (AMD EPYC, Intel Xeon).", "a search for a fragment's poses with the learned potential PET-MAD (94 atoms): 2,206 s on 16 vCPUs (AMD EPYC).", "a search for a step's saddles with the learned potential PET-MAD (94 atoms): 2,469 s on 16 vCPUs (Intel Xeon).", "rev-vdW-DF2 search for a saddle and its ends in our DFT code, with the learned potential PET-MAD choosing the steps (94 atoms): 2,810 s on 16 vCPUs (Intel Xeon).", "r²SCAN+rVV10 single point on a slab in our DFT code, with a search for lower electronic states, 3 runs (88 to 94 atoms): 176 to 631 s each on 16 vCPUs (Intel Xeon).", "optB88-vdW single point on a slab in our DFT code, with a search for lower electronic states, 3 runs (88 to 94 atoms): 68 to 110 s each on 16 vCPUs (AMD EPYC, Intel Xeon).", "RPBE single point on a slab in our DFT code, with a search for lower electronic states, 3 runs (88 to 94 atoms): 53 to 156 s each on 16 vCPUs (AMD EPYC, Intel Xeon).", "rev-vdW-DF2 force constants of an adsorbate by finite differences in our DFT code (94 atoms): 819 s on 16 vCPUs (AMD EPYC)."]}